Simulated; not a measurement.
{"formula": "Pt2MnAl", "space_group": "I4/mmm", "property": "plasma frequency and Fermi velocity", "method": {"name": "r²SCAN", "program": "The DFT code and BoltzTraP2 26.3.1", "known_error": "In our tests on 28 metals, its plasma frequencies missed the measured ones by 13% in the median and were mostly too high, most of all in the magnets Fe and FeSn, at 1.7 and 2.6 times the measured."}, "notes": ["BoltzTraP2 interpolated the bands from 1452 irreducible k-points. The sums over the Fermi surface are at 300 K, without spin–orbit coupling. The plasma frequency is Drude's, unscreened. All electrons are taken to have one mean free path λ, which isn't calculated. Correlations that make electrons heavier are left out.", "These are the figures of the magnetic order that is given, and can change much with that order.", "The remaining notes are on the crystal's structure and ground state.", "r²SCAN can give a metal moments that are too large, or that the real one lacks, and can choose the wrong order."], "caution": "The crystal's structure or ground state is in some doubt; see the notes after the results.", "values": {"plasma_frequency_eV": 5.04, "rms_fermi_velocity_1e5_m_per_s": 7.5, "resistivity_times_mean_free_path_1e-16_ohm_m2": 15.4, "lowest_plasma_frequency_eV": 2.61, "highest_plasma_frequency_eV": 5.9, "resistivity_times_mean_free_path_along_best_axis_1e-16_ohm_m2": 11.6, "resistivity_times_mean_free_path_along_worst_axis_1e-16_ohm_m2": 46.5}, "structure": {"cell": {"a": 4.541, "c": 5.687}, "sites": [["Pt", "4d", 0, 0.5, 0.25], ["Mn", "2a", 0, 0, 0], ["Al", "2b", 0, 0, 0.5]], "relaxed_in": "r²SCAN", "starting_structure": "a calculated one from the Materials Project"}, "ground_state": {"method": "r²SCAN", "program": "dft", "energy_above_hull_meV_per_atom": 54, "magnetic_order": "antiferromagnetic", "kind_of_order_is_decided_in_this_method": false}, "notes_on_the_results": {"notes": ["The plasma frequency is 5.90 eV in the ab plane and 2.61 along c, with a root mean square of 5.04.", "The resistivity times λ is 11.6 × 10⁻¹⁶ Ω m² in the ab plane and 46.5 along c, with a harmonic mean of 15.4.", "The remaining notes are on the crystal's structure and ground state.", "The crystal's relaxation began in space group Fm-3m with 4 atoms in the primitive cell, and didn't keep that symmetry.", "The magnetic order is undecided, since the lowest states are too close to rank with confidence."]}, "run_times": {"this_property": ["r²SCAN single point with band energies, 13 runs (16 atoms, 1,024 k-points, spin-polarised): from 34 s (bands at 84 k-points) to 93 s (bands at 363 k-points) on 16 vCPUs (AMD EPYC), summing to 15 min.", "BoltzTraP2, band interpolation and Boltzmann transport, 5 runs (16 atoms, 20 bands): from 9 s (39 irreducible k-points) to 33 s (1,452 irreducible k-points) on 4 vCPUs, summing to 83 s.", "Together these used 4.0 vCPU-hours."]}}